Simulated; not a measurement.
{"formula": "Pr2MoB2O9", "space_group": "P-1", "property": "point defect", "of": {"defect": "Mo on Pr's site", "site_is_one_of": [["Pr", "2i", 0.1304, 0.4204, 0.3145], ["Pr", "2i", 0.3449, 0.2948, 0.9519]]}, "method": {"name": "r²SCAN supercell at one k-point, searched from several starting structures in PBEsol, corrected for its size, and set against HSE06's band edges", "program": "VASP 6.6.1, with our DFT code for the band edges and the permittivity, and pydefect 0.10.1 for the correction"}, "notes": ["Charges from +3 to −3 were calculated, in a supercell of 84 atoms whose images lie 10.0 Å apart. There, at one mean-value k-point, away from Γ, VASP relaxed 35 defect structures with PBEsol, and then, with r²SCAN, the best at each charge that the defect held. A relaxation stops, often at its first step in the second functional, once it is predicted to gain under 4 meV more in the first or 8 meV in the second, and that gain is counted. One that runs out of steps may have up to 50 meV left. The size correction (after Kumagai and Oba) uses a static permittivity of 9.6 to 11.4 by axis.", "Each charge's spin was chosen at a k-point that splits degenerate levels, and in PBEsol unless another came close there, so a higher one may be the true one. Only the nearest neighbours are listed, so longer bonds may be left out.", "The remaining notes are on the crystal's structure and ground state.", "Pr is calculated as trivalent, with its 4f electrons held in the core, so their moment and levels are left out. Its PAW file is pslibrary's, regenerated with an added f projector that was set by agreement with VASP.", "Pr's filled 4f level can really lie above the anions' bands, and narrow the gap greatly.", "The gap in r²SCAN is usually too narrow, unless a real 4f level lies inside it."], "caution": "Some of these results are doubtful; see the notes after them.", "structure": {"cell": {"a": 5.311, "b": 7.036, "c": 10.633, "alpha": 74.89, "beta": 76.24, "gamma": 73.38}, "sites": [["Pr", "2i", 0.1304, 0.4204, 0.3145], ["Pr", "2i", 0.3449, 0.2948, 0.9519], ["Mo", "2i", 0.4666, 0.7905, 0.4193], ["B", "2i", 0.0425, 0.9114, 0.1369], ["B", "2i", 0.2386, 0.7483, 0.8443], ["O", "2i", 0.0248, 0.7182, 0.1448], ["O", "2i", 0.0471, 0.6444, 0.8599], ["O", "2i", 0.1904, 0.9569, 0.8151], ["O", "2i", 0.1925, 0.3165, 0.5567], ["O", "2i", 0.2663, 0.9754, 0.0765], ["O", "2i", 0.2677, 0.7093, 0.5697], ["O", "2i", 0.3595, 0.0552, 0.378], ["O", "2i", 0.4211, 0.6729, 0.2993], ["O", "2i", 0.4897, 0.6366, 0.8656]], "relaxed_in": "r²SCAN", "starting_structure": "a measured one from the Crystallography Open Database"}, "values": {"stable_charges": null, "transition_levels": null, "formation_energy_with_fermi_level_at_valence_band_top_eV": null, "formation_energy_with_fermi_level_in_mid_gap_eV": null}, "ground_state": {"method": "r²SCAN", "program": "our DFT code", "energy_above_hull_meV_per_atom": 0, "magnetic_order_without_4f_moments": "none"}, "notes_on_the_results": {"notes": ["The band edges are HSE06's, by our DFT code, 4.7 eV apart. Aligned by the mean electrostatic potential, HSE06's valence-band top lies 0.80 eV below r²SCAN's, and its conduction-band bottom 0.35 eV above r²SCAN's, whose gap is 3.58 eV with the supercell's settings. The 4f electrons of Pr are held in the core, so any band edge, level or trapping that they would bring is left out. Unless it is said below, a deep level stays put while those edges move, so its depth changes by that edge's shift.", "The defect's levels aren't settled, since at a charge of +3 a run didn't finish or didn't settle.", "The study goes on without counting those runs of the defect, so none of the numbers below is settled. As the Fermi level rises through the gap, the defect's charge goes from +3 to +2, then +1, then 0, then −1, then −3. (+3/+2) lies 0.89 eV above the valence-band top and 3.85 eV below the conduction-band bottom. (+2/+1) lies 1.94 eV above the valence-band top and 2.79 eV below the conduction-band bottom. (+1/0) lies 2.61 eV above the valence-band top and 2.12 eV below the conduction-band bottom. (0/−1) lies 4.59 eV above the valence-band top and 0.14 eV below the conduction-band bottom. (−1/−3) lies 4.65 eV above the valence-band top and 0.08 eV below the conduction-band bottom. It takes more than one electron at once (negative U), and there the charge −2 lies 0.16 eV higher.", "At a charge of +3, it has 6 O at 1.71 to 2.03 Å, where Pr had 8 O at 2.41 to 2.62 Å (of which 2 O are now 3.37 to 3.41 Å away), and lies 0.5 Å off the site, and one O atom has moved 2.3 Å towards the defect's site. At a charge of +2, with one unpaired electron and 80% of the atoms' spin on one Mo, it has 6 O at 1.81 to 2.16 Å, where Pr had 8 O at 2.41 to 2.62 Å (of which 2 O are now 3.37 to 3.62 Å away), and lies 0.5 Å off the site, and 3 O atoms have moved 0.8 to 0.9 Å towards the defect's site. At a charge of +1, with two unpaired electrons and 87% of the atoms' spin on one Mo, it has 6 O at 1.98 to 2.24 Å, where Pr had 8 O at 2.41 to 2.62 Å (of which 2 O are now 3.26 to 3.49 Å away), and lies 0.4 Å off the site. At a charge of 0, with three unpaired electrons and 88% of the atoms' spin on one Mo, it has 6 O at 2.06 to 2.31 Å, where Pr had 8 O at 2.41 to 2.62 Å (of which 2 O are now 3.25 to 3.43 Å away), and lies 0.5 Å off the site. At a charge of −1, with two unpaired electrons and 80% of the atoms' spin on one Mo, it has 5 O at 2.02 to 2.15 Å, where Pr had 8 O at 2.41 to 2.62 Å (of which 4 O are now 3.40 to 3.62 Å away), and lies 1.3 Å off the site.", "Formation energy, not settled: 2.49 eV with the Fermi level in mid-gap (−2.71 eV at the valence-band top and 2.42 eV at the conduction-band bottom), under the conditions of growth that favour the defect most, with chemical potentials, counted from the elements at 0 K, of −1.55 eV for Mo and −6.27 eV for Pr, in equilibrium with solid Pr₂B₄O₉ (structure by analogy), solid Pr₂Mo₃O₁₂ from the Materials Project and solid MoO₂ from the Materials Project. Under the conditions that favour it least, it costs 2.06 eV more. Where the energy is below zero, the defect would form until it had moved the Fermi level. The competing phases have Pr only as trivalent, so a real phase with another valence could raise the defect's least cost.", "At a charge of 0 the defect can capture a hole from the valence-band top, which frees 2.61 eV. Its luminescence isn't settled, since its levels aren't, so these numbers are only for information. The atoms then move, by 2.9 amu^½ Å in mass-weighted distance, and give 0.98 eV to phonons, so the emission peaks at 1.63 eV. Of that relaxation, 0.34 eV is the correction for the cell's size, mostly for the ions' polarisation beyond it. The motion and its forces are only those within the cell. By the forces that set off that motion, the phonons' mean energy is 82 meV, and so the Huang–Rhys factor is 12. That makes the band 0.67 eV wide at half its height in the cold, and 0.70 eV at 300 K. The two states' parabolas cross 0.67 eV up, which is the classical barrier to capture without light. Any error in HSE06's gap passes into these energies.", "At a charge of +3 at least one starting structure didn't settle, or rearranged the whole cell, and is left out. It didn't settle on every site, so a lower one may have been missed. Where Mo has a partly filled d or f shell, its levels are less sure, since r²SCAN misplaces such a shell. That near the conduction-band bottom, and at so high a charge, (−1/−3) may not lie in the gap at all, given the error of the correction for the cell's size. (0/−1) lies inside r²SCAN's own conduction band, and is in the gap only if it really stays put while that edge moves to HSE06's."], "on_the_method": {"known_error": "This sort of defect wasn't checked systematically, but donors' levels deeper than 0.1 eV were 0.4 eV from measured ones on average, and anion vacancies' 0.6 eV; formation energies were 0.5 eV off for Schottky and Frenkel pairs, nearly all in halides, and a like calculation of neutral oxygen vacancies was 0.8 eV off."}}, "run_times": {"this_property": ["Our DFT code, r²SCAN single point (28 atoms, 24 k-points): 22 s on 4 vCPUs (AMD EPYC).", "Our DFT code, HSE06 single point with band energies (28 atoms, 18 k-points, bands at 5 k-points): 2.9 min on 16 vCPUs (AMD EPYC).", "Our DFT code, r²SCAN single point with band energies (28 atoms, 64 k-points, bands at 4 k-points): 13 s on 16 vCPUs (AMD EPYC).", "Our DFT code, r²SCAN DFPT Γ-point phonons, permittivity and Born charges with their ground state (28 atoms, 24 k-points): 31 min on 16 vCPUs (AMD EPYC).", "pydefect, finite-size charge corrections, 38 runs: 2 to 3 s each on 4 vCPUs (AMD EPYC), summing to 87 s.", "Its runs, timed or not, include those on the perfect crystal, and any on an element, but not those behind its hull of competing phases."]}}